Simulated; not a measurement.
{"formula": "RbInAs2O7", "space_group": "P-1", "property": "refractive index and optical absorption", "method": {"name": "r²SCAN by independent particles, moved to HSE06's gap, without excitons, local fields, phonons or spin–orbit coupling", "program": "dft", "known_error": "In our tests on 54 crystals with direct gaps over 1.2 eV, it missed the refractive index measured below the gap by 3% on average, while Abbe numbers were about a quarter too high, and absorption near the edge was often only half the measured."}, "notes": ["The remaining notes are on the crystal's structure and ground state.", "The gap in r²SCAN is typically 20 to 30% too narrow, by our tests."], "structure": {"cell": {"a": 7.874, "b": 8.701, "c": 10.54, "alpha": 88.76, "beta": 89.9, "gamma": 74.3}, "sites": [["Rb", "2i", 0.1613, 0.4586, 0.1805], ["Rb", "2i", 0.1906, 0.943, 0.3143], ["In", "2i", 0.2346, 0.2318, 0.6015], ["In", "2i", 0.2372, 0.7386, 0.9055], ["As", "2i", 0.127, 0.6687, 0.6016], ["As", "2i", 0.1556, 0.1489, 0.9263], ["As", "2i", 0.4305, 0.3267, 0.8592], ["As", "2i", 0.448, 0.7982, 0.6319], ["O", "2i", 0.0064, 0.2835, 0.0081], ["O", "2i", 0.0081, 0.7788, 0.4836], ["O", "2i", 0.0772, 0.7744, 0.7347], ["O", "2i", 0.1062, 0.1755, 0.7718], ["O", "2i", 0.107, 0.4846, 0.617], ["O", "2i", 0.1896, 0.9653, 0.9871], ["O", "2i", 0.2672, 0.4927, 0.8726], ["O", "2i", 0.3327, 0.9751, 0.574], ["O", "2i", 0.3424, 0.2591, 0.4178], ["O", "2i", 0.3485, 0.6584, 0.5647], ["O", "2i", 0.3608, 0.1878, 0.9556], ["O", "2i", 0.3752, 0.6635, 0.0849], ["O", "2i", 0.4529, 0.7683, 0.7898], ["O", "2i", 0.4547, 0.2533, 0.7121]], "relaxed_in": "r²SCAN", "starting_structure": "a calculated one from the Materials Project"}, "values": {"refractive_index_at_long_wavelengths": 1.68, "electronic_permittivity": 2.84, "refractive_index_at_589_nm": 1.71, "refractive_index_at_589_nm_by_polarisation": {"at 48° from c": 1.7, "at 26° from a": 1.7, "at 44° from c": 1.71}, "birefringence_at_long_wavelengths": 0.01, "birefringence_at_589_nm": 0.01, "abbe_number": 47, "onset_of_direct_absorption_at_1_per_μm_eV": 5.18, "onset_above_band_gap_eV": 0.37, "onset_of_direct_absorption_at_10_per_μm_eV": 6.05, "direct_absorption_at_589_nm_per_μm": 0, "efficiency_of_an_ideal_solar_cell_0.5_μm_thick_by_direct_absorption_percent": 0.0}, "ground_state": {"method": "r²SCAN", "program": "dft", "energy_above_hull_meV_per_atom": 0, "magnetic_order": "none"}, "notes_on_the_results": {"notes": ["Every transition is moved up by 1.20 eV, which makes the least direct gap 4.83 eV, as in HSE06. That is also its band gap, to within 0.02 eV.", "The transition across r²SCAN's least direct gap, at Γ, is weak: its Kane energy 2|p|²/m is 0.11 eV, as a mean over polarisations. The first transition at that point whose mean Kane energy is 1 eV or more lies 0.92 eV higher.", "Direct absorption that is under 1 per μm, but can still matter in a thick piece, begins at the least direct gap of 4.83 eV.", "Some polarisation reaches 1 per μm at 4.98 eV, and at 5.47 eV all of them do, a spread of 0.49 eV. The first polarisation lies at 23° from c and the last nearly perpendicular to the ac plane, 86° apart.", "Up to 12 eV, the mean ε₂, smoothed by 0.1 eV, has peaks of 2.1 at 8.3 eV and 2.7 at 11.5 eV.", "The onsets share the error of HSE06's gap. In our tests on crystals other than halides to which it gave 4 to 6 eV, HSE06 missed 14 measured band gaps by 0.4 eV on average, nearly always too narrow, and 28 edges of absorption by as much, either way."]}, "run_times": {"this_property": ["HSE06 single point with band energies (44 atoms, 8 k-points, bands at 5 k-points): 38 s on 32 vCPUs (AMD EPYC).", "r²SCAN single point with independent-particle optics (44 atoms, 24 k-points, 331 bands, k·p interpolation between the k-points): 65 s on 16 vCPUs (AMD EPYC).", "r²SCAN single point with independent-particle optics (44 atoms, 24 k-points, 1 k-point for the optics, 80 empty bands): 35 s on 16 vCPUs (AMD EPYC).", "Together these used 47 vCPU-minutes."]}}